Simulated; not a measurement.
{"material": "Pm-3m BaNbO₃(110) on P6/mmm VB₂(10-11)", "family": "joints between two conductors", "design": {"substrate": "VB2", "film": "BaNbO3", "fit": 1}, "method": "One abrupt interface between two stoichiometric slabs in vacuum, at 0 K, with the film strained to the substrate. Indices are on the axes of each space group's standard setting. Each crystal was relaxed beforehand in r²SCAN+rVV10 in VASP. The learned potential PET-MAD ranked its faces and endings, and with D3 chose the arrangement, and but for magnetic metals and some other magnets set the film's thinning and inner displacements and each slab's far face, which DFT holds as they are. r²SCAN+rVV10 in our DFT code (PAW, 480 eV, dipole correction) relaxed up to 6 Å on each side of the interface, and the same atoms of each slab alone, for up to three pairs of endings. The values are those of the pair with the highest work of separation less the cost of its two cuts, which is the potential's less what the bare slabs gain in DFT.", "check_against_measurements": {"summary": "The works were compared with published values for 30 pairs. The 6 pairs of solid elements, whose values rest on estimated surface energies, were 0.27 J/m² off (root mean square), but the 24 of a metal on a carbide, nitride or boride, mostly measured as liquid drops and then raised by 28% (the median by which the solid metals' calculated surface energies exceed their liquids' measured surface tensions), were 1.3 J/m² too high on average, and their differences hardly beat predicting none (1.15 against 1.26 J/m²). The work functions of 41 faces, nearly all of elements, were 0.31 eV off, and 0.11 eV too low on average. Works between other compounds, and the distance, are unchecked. About a fifth of the library was added after this comparison: most of its magnets, ordered alloys and semimetals, every crystal of over 24 atoms, and those with Pr, Nd or a noble gas.", "properties": {"work of separation": {"bar": "missed, with an error in a change of 1.18 J/m², against a bar of 0.45 and 1.44 for predicting no change", "least_change_taken_as_resolved": "1.45 J/m²"}, "contact potential": {"bar": "missed, with an error in a change of 0.41 eV, against a bar of 0.30 and 0.82 for predicting no change", "least_change_taken_as_resolved": "0.45 eV"}}}, "warnings": ["BaNbO₃ is taken to have no magnetic order, and so has no spin here, whether or not r²SCAN would give it a moment.", "Nothing tests how far the two crystals would react in time, or whether this interface could be grown. Other faces, endings or oxygen contents can give very different values."], "substrate": {"formula": "VB2", "space_group": "P6/mmm", "lattice_lengths_A": [2.986, 2.986, 3.008], "face": "(10-11)", "cells_in_the_ending": 1, "outer_planes_before_relaxing": "B, V at 0.3 Å, B at 0.7 Å, B at 2.0 Å", "on_the_relaxed_bare_face": "each element's outermost atom lies at a depth of 0.0 Å for B and 0.4 Å for V", "bare_work_function_eV": 4.72}, "film": {"formula": "BaNbO3", "space_group": "Pm-3m", "lattice_lengths_A": [4.087, 4.087, 4.087], "face": "(110)", "cells_in_the_ending": 1, "outer_planes_before_relaxing": "O, BaNbO at 1.4 Å, O₂ at 2.9 Å (the cut goes through a plane of O₂, and leaves it partly filled, with O)", "on_the_relaxed_bare_face": "each element's outermost atom lies at a depth of 0.0 Å for O, 1.1 Å for Ba and 1.2 Å for Nb", "note": "The lattice lengths are the unstrained crystal's, and the bare levels the strained film's.", "bare_work_function_eV": 3.1}, "fit": "2 cells of BaNbO₃(110) on 4 of VB₂(10-11), with [1-10] along [1-210], in 47.4 Å² and 112 atoms; the film is strained by +3.3% and −2.9% in the plane and −0.3% along its normal", "values": {"work_of_separation_J_per_m2": 1.65, "shortest_distance_across_A": 1.49, "contact_potential_eV": -1.62}, "standard_errors": {}, "definitions": {"work_of_separation_J_per_m2": "The energy to part the interface into two relaxed slabs, with the film still strained.", "shortest_distance_across_A": "The shortest distance between an atom of the substrate and one of the film.", "contact_potential_eV": "The film's work function less the substrate's, on the bare faces that join."}, "search": ["the learned potential PET-MAD, with D3's dispersion, relaxed 32 placings, and has a work of separation of 1.81 J/m² for this one", "VB₂ ends, before relaxing and in one cell of its face, in B, V at 0.3 Å, B at 0.7 Å, B at 2.0 Å", "BaNbO₃ ends, before relaxing and in one cell of its face, in O, BaNbO at 1.4 Å, O₂ at 2.9 Å (the cut goes through a plane of O₂, and leaves it partly filled, with O)"], "other_endings": [], "bonding": "shortest distance across 1.49 Å (O–B, the film's atom first); contacts within 1.17 times their covalent radii and 0.7 Å of both atoms' shortest: O–B 2.1 per nm² at 1.49 Å, O–V 4.2 per nm² at 2.01–2.15 Å, Nb–B 2.1 per nm² at 2.60 Å, Ba–B 8.4 per nm² at 2.82–3.39 Å, Nb–V 2.1 per nm² at 2.90 Å", "structure": {"cell_A": [[-5.971, 0.0, 0.0], [0.0, -7.933, 0.0], [0.0, 0.0, 35.84]], "symbols": "B V B B V B B V B B V B B V B B V B B V B B V B B V B B V B B V B B V B B V B B V B B V B B V B B V B B V B B V B B V B B V B B V B B V B B V B O Ba Nb O O O Ba Nb O O O Ba Nb O O O Ba Nb O O O Ba Nb O O O Ba Nb O O O Ba Nb O O O Ba Nb O O", "substrate_atoms": 72, "positions_from_the_learned_potential_A": [[-4.48, -2.75, 6.54], [-4.48, -0.4, 6.96], [-2.99, -2.12, 6.96], [-2.99, -1.06, 8.46], [-4.48, -2.76, 8.83], [-4.48, -0.5, 9.12], [-2.99, -3.34, 10.44], [-2.99, -1.09, 10.76], [-4.48, -2.79, 11.08], [-4.48, -1.67, 12.39], [-2.99, -3.37, 12.7], [-2.98, -1.11, 13.03], [-4.48, -3.96, 14.34], [-4.48, -1.69, 14.62], [-2.98, -3.39, 14.98], [-2.98, -2.29, 16.38], [-4.48, -4.0, 16.49], [-4.49, -1.73, 16.8], [-1.49, -2.75, 6.54], [-1.49, -0.4, 6.96], [-5.97, -2.12, 6.96], [-5.97, -1.06, 8.46], [-1.49, -2.76, 8.83], [-1.49, -0.5, 9.12], [-0.0, -3.34, 10.44], [-0.0, -1.09, 10.76], [-1.49, -2.79, 11.08], [-1.49, -1.67, 12.39], [-0.0, -3.37, 12.7], [-0.0, -1.11, 13.03], [-1.5, -3.96, 14.33], [-1.49, -1.69, 14.65], [-0.01, -3.4, 14.97], [-5.97, -2.36, 16.41], [-1.5, -4.02, 16.53], [-1.47, -1.74, 16.91], [-2.98, -6.72, 6.54], [-2.99, -4.37, 6.96], [-1.49, -6.08, 6.96], [-1.49, -5.03, 8.46], [-2.98, -6.73, 8.83], [-2.99, -4.46, 9.12], [-1.49, -7.31, 10.44], [-1.49, -5.06, 10.76], [-2.99, -6.76, 11.08], [-2.99, -5.64, 12.39], [-1.49, -7.34, 12.71], [-1.49, -5.08, 13.03], [-2.99, -7.92, 14.33], [-2.98, -5.66, 14.64], [-1.5, -7.37, 15.02], [-1.48, -6.29, 16.39], [-2.99, -0.06, 16.59], [-2.98, -5.7, 16.92], [-5.97, -6.72, 6.54], [-0.0, -4.37, 6.96], [-4.48, -6.08, 6.96], [-4.48, -5.03, 8.46], [-5.97, -6.73, 8.83], [-5.97, -4.46, 9.12], [-4.48, -7.31, 10.44], [-4.48, -5.06, 10.76], [-5.97, -6.76, 11.08], [-0.0, -5.64, 12.39], [-4.48, -7.34, 12.71], [-4.48, -5.08, 13.03], [-5.97, -7.93, 14.35], [-0.0, -5.66, 14.67], [-4.47, -7.36, 15.02], [-4.5, -6.28, 16.43], [-0.01, -0.1, 16.58], [-0.02, -5.64, 16.98], [-5.96, -0.4, 29.3], [-1.48, -6.35, 28.2], [-4.57, -0.4, 28.13], [-4.27, -6.35, 28.1], [-2.78, -0.4, 26.67], [-5.76, -0.4, 26.56], [-4.3, -6.36, 25.21], [-1.34, -0.4, 25.21], [-1.34, -6.35, 25.21], [-5.82, -0.4, 23.76], [-2.83, -0.4, 23.76], [-1.32, -6.38, 22.27], [-4.31, -0.4, 22.29], [-4.34, -6.34, 22.34], [-2.8, -0.43, 21.11], [-5.7, -0.43, 20.77], [-4.34, -6.34, 19.48], [-1.25, -0.46, 19.09], [-1.24, -6.36, 19.56], [-3.02, -0.26, 18.56], [-5.96, -4.37, 29.3], [-1.48, -2.38, 28.2], [-4.57, -4.37, 28.13], [-4.27, -2.39, 28.1], [-2.78, -4.37, 26.67], [-5.76, -4.37, 26.56], [-4.3, -2.39, 25.21], [-1.34, -4.37, 25.21], [-1.34, -2.39, 25.21], [-5.82, -4.37, 23.76], [-2.83, -4.37, 23.76], [-1.3, -2.37, 22.27], [-4.31, -4.36, 22.31], [-4.34, -2.39, 22.36], [-2.79, -4.34, 20.86], [-5.75, -4.35, 20.82], [-4.21, -2.37, 19.48], [-1.27, -4.43, 19.37], [-1.24, -2.38, 19.53], [-2.94, -4.63, 17.96]], "relaxed_positions_A": [[-4.48, -2.75, 6.54], [-4.48, -0.4, 6.96], [-2.99, -2.12, 6.96], [-2.99, -1.06, 8.46], [-4.48, -2.76, 8.83], [-4.48, -0.5, 9.12], [-2.99, -3.34, 10.44], [-2.99, -1.09, 10.76], [-4.48, -2.79, 11.08], [-4.48, -1.67, 12.39], [-2.99, -3.37, 12.7], [-2.98, -1.11, 13.04], [-4.48, -3.96, 14.35], [-4.47, -1.69, 14.64], [-2.98, -3.38, 15.0], [-2.97, -2.28, 16.39], [-4.47, -4.0, 16.5], [-4.49, -1.71, 16.82], [-1.49, -2.75, 6.54], [-1.49, -0.4, 6.96], [-5.97, -2.12, 6.96], [-5.97, -1.06, 8.46], [-1.49, -2.76, 8.83], [-1.49, -0.5, 9.12], [-0.0, -3.34, 10.44], [0.0, -1.09, 10.76], [-1.49, -2.79, 11.08], [-1.49, -1.67, 12.39], [-0.0, -3.37, 12.7], [-0.0, -1.1, 13.04], [-1.49, -3.96, 14.35], [-1.49, -1.68, 14.67], [-0.0, -3.38, 14.99], [-5.97, -2.36, 16.47], [-1.51, -4.02, 16.56], [-1.48, -1.74, 16.94], [-2.98, -6.72, 6.54], [-2.99, -4.37, 6.96], [-1.49, -6.08, 6.96], [-1.49, -5.03, 8.46], [-2.98, -6.73, 8.83], [-2.99, -4.46, 9.12], [-1.49, -7.31, 10.44], [-1.49, -5.06, 10.76], [-2.99, -6.76, 11.08], [-2.99, -5.64, 12.39], [-1.49, -7.34, 12.71], [-1.49, -5.08, 13.05], [-2.99, -7.91, 14.35], [-2.99, -5.66, 14.66], [-1.5, -7.36, 15.05], [-1.48, -6.29, 16.45], [-2.98, -0.04, 16.61], [-2.98, -5.69, 17.0], [-5.97, -6.72, 6.54], [-0.0, -4.37, 6.96], [-4.48, -6.08, 6.96], [-4.48, -5.03, 8.46], [-5.97, -6.73, 8.83], [-5.97, -4.46, 9.12], [-4.48, -7.31, 10.44], [-4.48, -5.06, 10.76], [-5.97, -6.76, 11.08], [0.0, -5.64, 12.39], [-4.48, -7.34, 12.71], [-4.48, -5.08, 13.05], [-5.97, -7.93, 14.38], [-0.0, -5.63, 14.69], [-4.47, -7.35, 15.05], [-4.5, -6.28, 16.46], [-0.02, -0.09, 16.6], [-0.02, -5.64, 17.0], [-5.97, -0.42, 29.35], [-1.5, -6.37, 28.26], [-4.59, -0.42, 28.18], [-4.28, -6.37, 28.15], [-2.8, -0.43, 26.72], [-5.78, -0.42, 26.61], [-4.31, -6.38, 25.26], [-1.36, -0.42, 25.26], [-1.35, -6.37, 25.26], [-5.83, -0.42, 23.81], [-2.85, -0.42, 23.81], [-1.33, -6.4, 22.32], [-4.3, -0.43, 22.36], [-4.36, -6.37, 22.39], [-2.8, -0.43, 21.13], [-5.73, -0.45, 20.85], [-4.36, -6.37, 19.56], [-1.28, -0.44, 19.18], [-1.2, -6.38, 19.57], [-3.04, -0.29, 18.6], [-5.97, -4.39, 29.35], [-1.5, -2.4, 28.26], [-4.59, -4.39, 28.18], [-4.28, -2.41, 28.15], [-2.8, -4.39, 26.72], [-5.78, -4.39, 26.61], [-4.31, -2.41, 25.26], [-1.36, -4.39, 25.26], [-1.35, -2.41, 25.26], [-5.83, -4.39, 23.81], [-2.85, -4.39, 23.81], [-1.31, -2.38, 22.32], [-4.32, -4.39, 22.38], [-4.35, -2.41, 22.4], [-2.79, -4.38, 20.93], [-5.78, -4.37, 20.89], [-4.23, -2.39, 19.54], [-1.31, -4.41, 19.46], [-1.23, -2.42, 19.55], [-2.95, -4.62, 18.03]], "largest_force_eV_per_A": 0.043}, "run_times": ["structure search with the learned potential PET-MAD and D3 (112 atoms): 145 s on 16 vCPUs (Intel Xeon).", "r²SCAN+rVV10 relaxation of a slab in our DFT code, 3 runs (40 to 112 atoms): 87 to 311 s each on 16 vCPUs (Intel Xeon).", "r²SCAN+rVV10 single point of a slab in our DFT code, 3 runs (40 to 112 atoms): 51 to 291 s each on 16 vCPUs (Intel Xeon)."]}